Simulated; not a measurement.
{"formula": "VNiRh2", "space_group": "R-3m", "property": "electric field gradients and quadrupole couplings", "method": {"name": "r²SCAN", "program": "our DFT code", "known_error": "In our tests on 74 crystals, none a known magnet or with a U, 83 quadrupole couplings lay typically 10% from the measured ones, but small ones can be far off, and in four salts with nearly degenerate d orbitals Fe's Mössbauer splittings were mostly 1.6 to 3 times too large."}, "notes": ["The gradients are for atoms at rest. Vzz is the tensor's principal value of largest size. A coupling is the size of eQVzz/h, for the isotope's tabulated quadrupole moment Q (Stone, IAEA, INDC(NDS)-0833, 2021). A site's number counts its element's sites in the structure's order.", "The gradient at Ni is less sure than the known error says. In our repeats of gradients over 0.3 × 10²¹ V/m² that passed our other checks, our DFT code's and VASP's sizes differed by over a quarter at 17 of 48 sites of Ni and 12 of 44 of Ir, against 4% of all others.", "The gradients are those of the magnetic state, whose order, uneven filling of the orbitals or slight distortion can give a site a gradient or an asymmetry that the structure's symmetry forbids. Where it makes a site's atoms differ, the largest is given. An NQR line leaves out the hyperfine field of that order, which would split it."], "caution": "Some of these results are doubtful; see the notes after them.", "values": {"sites": {"V1": {"Vzz_1e21_V_per_m2": -2.85, "asymmetry": 0.0, "Vzz_axis": "along c", "isotope": "51V", "quadrupole_coupling_size_MHz": 3.59, "highest_NQR_line_MHz": 0.769}, "V2": {"Vzz_1e21_V_per_m2": 0.21, "asymmetry": 0.0, "Vzz_axis": "along c", "isotope": "51V", "quadrupole_coupling_size_MHz": 0.261, "highest_NQR_line_MHz": 0.056}, "Ni": {"Vzz_1e21_V_per_m2": 1.18, "asymmetry": 0.14, "isotope": "61Ni", "quadrupole_coupling_size_MHz": 4.63, "highest_NQR_line_MHz": 2.32}, "Rh": {"Vzz_1e21_V_per_m2": 2.09, "asymmetry": 0.27}}}, "structure": {"cell": {"a": 5.304, "c": 18.864}, "sites": [["V", "3a", 0, 0, 0], ["V", "6c", 0, 0, 0.2176], ["Ni", "9e", 0.5, 0, 0], ["Rh", "18h", 0.1657, 0.8343, 0.5586]], "relaxed_in": "r²SCAN", "starting_structure": "a guess, made by putting other elements into another crystal's structure, and relaxing or resizing it with learned potentials"}, "ground_state": {"method": "r²SCAN", "program": "our DFT code", "energy_above_hull_meV_per_atom": 20, "magnetic_order": "ferrimagnetic", "kind_of_order_is_decided_in_this_method": false}, "notes_on_the_results": {"notes": ["By Löwdin's projections, V1's d orbitals hold 3.84 electrons, and dxy + dx²−y² − (dxz + dyz)/2 − dz² is −0.07, with z along the axis of Vzz; V2's d orbitals hold 3.83 electrons, and dxy + dx²−y² − (dxz + dyz)/2 − dz² is −0.03, with z along the axis of Vzz. These counts move charge from anions to cations, so they compare only between sites with like neighbours, and to about 0.03 electron. A positive imbalance makes Vzz more positive, but uneven p orbitals, which aren't counted, often outweigh it.", "At Ni and Rh, a coarser mesh of k-points may change the gradient by up to a quarter, or by 0.04 × 10²¹ V/m² where it is small.", "The remaining notes are on the crystal's structure and ground state.", "The magnetic order is undecided, since the lowest states are too close to rank with confidence. DFT often gives a metal weak moments that the real one lacks, so this one's may not be real."]}, "run_times": {"this_property": ["Our DFT code, r²SCAN single point with electric field gradients, 2 runs (12 atoms, spin-polarised): 33 s (675 k-points) and 68 s (1,600 k-points) on 16 vCPUs (AMD EPYC).", "Our DFT code, r²SCAN single point (12 atoms, 784 k-points, spin-polarised): 46 s on 16 vCPUs (AMD EPYC).", "Together these used 39 vCPU-minutes."]}}